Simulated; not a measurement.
{"formula": "HCl", "space_group": "Cmc2_1", "property": "relaxed structure and formation energy", "method": {"name": "r²SCAN+rVV10", "program": "dft", "known_error": "On molecular and organic crystals with hydrogen in our tests, none with a Hubbard U, it put 14 formation energies 0.1 eV per atom below their measured enthalpies, and made volumes 5% too small, on average. Its competing phases and elements may have used any of our builds. Put on one zero, their energies agreed within 0.13 meV per atom in nine of ten, but about one magnetic run in fifty ended in another state."}, "notes": ["The hull is built from a list of measured and predicted phases of these elements, in the same method. Most of those were relaxed by a learned potential and then loosely by DFT, which in a few left the potential's cell as it was.", "The formation energy leaves out zero-point energy, which matters with so much hydrogen.", "The cohesive energy is relative to free atoms, and not to free molecules.", "The formation energy is relative to H₂ molecules and Cl₂ molecules.", "In a crystal of molecules, the gap in r²SCAN+rVV10 was typically 35 to 45% narrower than by G₀W₀ in our tests."], "structure": {"cell": {"a": 5.741, "b": 4.899, "c": 5.121}, "sites": [["H", "4a", 0, 0.0632, 0], ["Cl", "4a", 0, 0.2482, 0.1835]], "relaxed_in": "r²SCAN+rVV10", "before_relaxation": {"source": "a measured one from the Crystallography Open Database", "space_group": "Cmc2_1", "cell": {"a": 5.825, "b": 5.053, "c": 5.373}, "sites": [["H", "4a", 0, 0.081, 0], ["Cl", "4a", 0, 0.25, 0.17]]}}, "values": {"formation_energy_eV_per_atom": -0.632, "energy_above_hull_meV_per_atom": 0, "cohesive_energy_eV_per_atom": 2.46, "band_gap_eV": 6.35, "gap_is_direct": true, "least_direct_gap_eV": 6.35, "density_g_per_cm3": 1.68, "volume_Å3_per_atom": 18.0, "magnetic_order": "none", "dimensions_of_bonding": 0, "is_polar": true, "nearest_neighbours_Å": {"H–Cl": 1.31}, "neighbours": {"H": "1 Cl at 1.31 Å, facing 1 Cl at 2.23 Å (Cl–H···Cl 179°)", "Cl": "1 H at 1.31 Å"}, "lowest_mixture_of_other_formulas": [{"formula": "Cl2", "space_group": "Cmce", "share_of_atoms": 0.5, "formation_energy_eV_per_atom": -0.207, "structure_is_from": "the Materials Project"}, {"formula": "H2", "space_group": "I4/mmm", "share_of_atoms": 0.5, "formation_energy_eV_per_atom": -0.004, "structure_is_from": "the Materials Project"}], "energy_above_that_mixture_meV_per_atom": -526}, "measured": ["Measured at 77 K: a = 5.825 Å, b = 5.053 Å and c = 5.373 Å (Nature, 1967; COD 9016437). The relaxed volume is 8.9% smaller. In the measured cell, the relaxed fractional coordinates put every atom but H within 0.01 Å of its measured place, and every H within 0.12 Å. A measured place of H is often rough, above all where it was found with X-rays, which hardly see H and put it too near the atom that it is bonded to.", "The measured highest zone-centre phonon that isn't an LO mode is 2748 cm⁻¹, at 77 K (quoted by Voßnacker et al., Chemistry – A European Journal, 2020).", "Measured: density 1.56 g/cm³ (solid, corrected to 0 K).", "Measured: density 1.507 g/cm³ (rhombic, 81 K).", "Measured: volume 19.77 Å³/atom (diffraction)."], "notes_on_the_results": {"notes": ["DFT reaches this structure both by itself and after a learned potential has taken the relaxation's first steps. No distortion of lower symmetry was looked for, except any that an order of spins or orbitals brings, so the crystal may be unstable against one.", "Its volume ends 9% smaller than in the measured structure from which it began. The calculation leaves out thermal and zero-point expansion.", "The strongest bonds, judged by their lengths, form separate HCl groups, and the shortest contact between those is H–Cl at 2.23 Å. Between atoms other than H it is Cl–Cl at 3.53 Å.", "Another structure of this formula, one from Alexandria in space group Pnma, is level with the crystal, and has nearly the same volume.", "No moments survive from a start with parallel spins.", "The band gap is direct, at Γ."]}, "run_times": {"relaxation_and_ground_state": ["r²SCAN+rVV10 single point, 2 runs (4 atoms, spin-polarised): 6 s (128 k-points) and 7 s (108 k-points) on 4 vCPUs (Intel Xeon Platinum 8488C).", "r²SCAN+rVV10 relaxation, 5 runs (4 atoms): from 5 s (512 k-points, 2 steps) to 10 s (128 k-points, 8 steps) on 4 vCPUs, summing to 37 s.", "r²SCAN+rVV10 single point with band energies, 2 runs (4 atoms, 128 k-points): 3 s (bands at 4 k-points) and 5 s (bands at 172 k-points) on 4 vCPUs (Intel Xeon 6975P-C).", "Together these used 3.9 vCPU-minutes."]}}